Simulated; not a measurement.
{"step": "AlHF* → AlH* + F*", "face": "IrAl(110)", "about": "Part of a network of reactions for the thermal atomic layer deposition of IrAl on itself. The slab was cut from the crystal at rev-vdW-DF2's lattice (a = 3.006 Å), and is 6.5 Å thick, with its lowest 50% of atoms held and Al and Ir outermost. In rev-vdW-DF2 it had the lowest surface energy, by only 1 to 3%, of 8 endings of 5 low-index faces that aren't polar, each in its smallest cell, at chemical potentials midway between those of the film's equilibria with its two neighbouring solids. In rev-vdW-DF2's tests of this slab with Cl, CO and an adatom, a finer k-mesh than the energies' moved an energy of adsorption by up to 0.04 eV (2.2%), a wider cell (where the site was the same) by 0.02 eV (1.0%), and more held layers by 0.08 eV (4.1%), where the percentages are of those energies' mean size.", "method": "Plane-wave PAW DFT in our DFT code. rev-vdW-DF2 made the structures and vibrations, from starts that learned potentials proposed, and r²SCAN+rVV10, optB88-vdW and RPBE are single points on those structures. optB88-vdW is close kin to rev-vdW-DF2, so their agreement shows little, and RPBE has no dispersion, so it binds large fragments too weakly. A star marks what is adsorbed. Each fragment is alone in its cell on a clean face, where a film that grows is crowded and rough. Energies are electronic, with no zero-point energy unless they say so. The slab is Al32Ir32, with its lowest 32 atoms held, in a cell of 1.02 nm² by 22.5 Å, with a dipole correction. Its k-mesh is 2×2 shifted for structures and 3×3 for energies, which are extrapolated from a Gaussian smearing of 0.2 eV. Each energy had a search for lower electronic states. rev-vdW-DF2's also tested for a magnet, and the other methods have spin only where it found one. Wavenumbers are with the slab held still, so by the reduced mass the stretch of a bond to one of its atoms is too low, by up to about half where that atom is much the lighter. Reactants and products are each at their lowest found, and apart, from runs that aren't among those timed here. Atoms count as bonded within 1.22 times the sum of their covalent radii plus 0.1 Å, and hollows of different stacking aren't told apart.", "search": "The learned potential PET-MAD began 18 scans and 40 guesses with the bonds half made, and refined the lowest, which it also tried at 24 other places. Another learned potential climbed from 32 copies of the lowest tops. A second search began from a low pose of AlHF* that DFT had relaxed, and DFT also tried pulling that apart. DFT tried 3 of the lowest paths, and a lower one may exist. Moves between sites and conformers are taken to be faster than the step. One calculator jumped between all these structures, which is the likely cause of any warning on its trajectory's energy.", "known_errors": ["Against 15 barriers of small molecules on Ru, Rh, Ir and NiAl, derived from measurements (three are those of functionals that match molecular beams, one of them RPBE), the mean absolute error was 0.41 eV (46% of the mean size) in rev-vdW-DF2, 0.50 (55%) in r²SCAN+rVV10, 0.35 (39%) in optB88-vdW and 0.16 (18%) in RPBE. On average rev-vdW-DF2 put the 7 from the gas 0.56 eV (77%) too low, the 5 splittings on the surface 0.29 eV (31%) too low and the 3 recombinations 0.28 eV (22%) too high. In rev-vdW-DF2, 29 differences between them of over 0.2 eV (0.87 on average) were 58% off, and 86% had the right sign. So rev-vdW-DF2 missed our pass mark (0.2 eV and 25%, with differences under 50% off and 85% right in sign). RPBE met it. Trends between faces are barely tested. No measured case had a halogen, a precursor or a large ligand, or was on Mo or a silicide.", "In all 26 whole reactions that were checked against tabulated enthalpies (of metal halides, carbonyls and RuO₄), all four methods put the way from the gaseous precursor to the film too far uphill, by a mean 1.6 to 1.9 eV a molecule (47% to 57% of the mean size). Their spread doesn't show this error, and how it's shared among the steps is unknown.", "A random 162 steps were searched again on PET-MAD alone, about three times as hard and from another seed. In rev-vdW-DF2 its top was over 0.1 eV lower (about 14% of a typical barrier) in 24, and that much higher in 11. Only 10 of the lower ones were converged saddles that lead to the products, and those were at most 0.5 eV lower.", "As a test of the program alone, VASP made r²SCAN+rVV10 single points on the same structures for 1099 steps of smaller fragments without spin. Its barriers differed from our DFT code's by a mean 0.004 eV (0.6% of their mean size), and by at most 0.03."], "outcome": "The top is a saddle that was converged on DFT's forces, with a negative curvature along its mode. DFT relaxations from its two sides gave the structures before and after it. Those could stop at 0.05 eV/Å, so either may be a shelf and no true minimum.", "top_above_the_reactants_eV": {"rev-vdW-DF2": 1.66, "r²SCAN+rVV10": 1.98, "optB88-vdW": 1.5, "RPBE": 1.71, "range": "0.48 eV, 28% of their mean size (0.48 eV without RPBE)"}, "reaction_energy_eV": {"rev-vdW-DF2": 1.57, "r²SCAN+rVV10": 1.83, "optB88-vdW": 1.42, "RPBE": 1.59, "range": "0.41 eV, 26% of their mean size (0.41 eV without RPBE)", "signs": "agree"}, "rates": {"about": "By transition-state theory, at kT/h over the highest in free energy of the top and the two sides, with no tunnelling, diffusion or count of equivalent paths. Where two fragments meet, a constant is per site, and is to be multiplied by both coverages. The adsorbate's atoms vibrate harmonically on a rigid slab, with imaginary modes and those under 50 cm⁻¹ raised to that, which understates the entropy of what is loosely bound.", "°C": [200, 300, 400], "forward": {"rev-vdW-DF2_zero_point_change_to_the_top_eV": -0.03, "rev-vdW-DF2_prefactor_over_the_top_at_300_°C_per_s": "2.1e+12", "log10_rate_constant_per_s": {"rev-vdW-DF2": [-5.1, -2.0, 0.1], "r²SCAN+rVV10": [-8.5, -4.9, -2.3], "optB88-vdW": [-3.4, -0.6, 1.3], "RPBE": [-5.7, -2.5, -0.3], "range": [5.1, 4.3, 3.6], "range_without_RPBE": [5.1, 4.3, 3.6]}}, "backward": {"rev-vdW-DF2_zero_point_change_to_the_top_eV": -0.01, "rev-vdW-DF2_prefactor_over_the_top_at_300_°C_per_s": "2.6e+12", "log10_rate_constant_per_s": {"rev-vdW-DF2": [11.6, 11.7, 11.8], "r²SCAN+rVV10": [10.9, 11.1, 11.3], "optB88-vdW": [11.6, 11.8, 11.9], "RPBE": [11.2, 11.4, 11.6], "range": [0.7, 0.7, 0.6], "range_without_RPBE": [0.7, 0.7, 0.6]}}}, "in_rev-vdW-DF2": {"apart": {"AlHF*": "Al to 2 Al and 2 Ir; H to 1 Ir", "AlH*": "Al to 2 Al and 2 Ir", "F*": "F to 1 Al"}, "along_the_path": {"before": {"eV_against_the_top_on_the_structures_mesh": -0.92, "parting_Al1–F2_Å": 1.83, "bonded": "Al to 2 Al and 2 Ir; F to 1 Al"}, "top": {"eV_against_the_top_on_the_structures_mesh": 0.0, "parting_Al1–F2_Å": 2.49, "bonded": "Al to 2 Al and 2 Ir; F to 1 Al"}, "after": {"eV_against_the_top_on_the_structures_mesh": -0.15, "parting_Al1–F2_Å": 3.7, "bonded": "Al to 2 Al and 2 Ir; F to 1 Al"}}, "at_the_top": {"bonds_to_the_slab_Å": {"Al1–Ir(s)": [2.39, 2.75], "Al1–Al(s)": [2.84, 3.17], "F2–Al(s)": [1.76]}, "own_bonds_Å": {"Al1–H3": 1.58}, "bader_charge_e": 0.32, "bader_charges_e": {"Al1": 1.9, "F2": -0.91, "H3": -0.67}, "work_function_eV": {"clean": 5.22, "with_it": 5.44}, "d_band_centre_of_the_bonded_atoms_when_clean_eV": -1.69, "largest_move_of_a_slab_atom_Å": 0.58, "wavenumbers_cm-1": "144i 97 126 146 335 395 441 524 1906", "structure_Å": "Al1 0.00 0.00 1.87; F2 0.25 -2.46 2.21; H3 0.01 0.26 3.42; Al(s) 1.83 -0.76 -0.16; Al(s) -1.76 1.79 -0.06; Ir(s) 0.87 1.68 -0.13; Ir(s) -0.87 -0.71 -0.25; Al(s) 0.05 -3.07 0.57"}}, "doubts": ["Some of these results are doubtful; see the notes after them."], "notes_on_the_results": {"doubts": ["AlHF* is 0.62 eV higher in rev-vdW-DF2 in the lowest pose found with no bond past the usual limit."]}, "run_times": ["a search for a fragment's poses with the learned potential PET-MAD (67 atoms): 125 s on 16 vCPUs (AMD EPYC).", "a search for a step's saddles with the learned potential PET-MAD, 2 runs (67 atoms): 427 to 556 s each on 16 vCPUs (AMD EPYC).", "rev-vdW-DF2 search for a saddle and its ends in our DFT code, with the learned potential PET-MAD choosing the steps, 4 runs (67 atoms): 219 to 1,667 s each on 16 vCPUs (AMD EPYC, Intel Xeon).", "rev-vdW-DF2 relaxation of a slab in our DFT code (64 atoms): 18 s on 16 vCPUs (AMD EPYC).", "rev-vdW-DF2 single point on a slab in our DFT code, with a search for lower electronic states, 3 runs (64 to 67 atoms): 18 to 173 s each on 16 vCPUs (AMD EPYC).", "r²SCAN+rVV10 single point on a slab in our DFT code, with a search for lower electronic states, 2 runs (64 to 67 atoms): 67 to 114 s each on 16 vCPUs (AMD EPYC).", "optB88-vdW single point on a slab in our DFT code, with a search for lower electronic states, 2 runs (64 to 67 atoms): 24 to 155 s each on 16 vCPUs (AMD EPYC, Intel Xeon).", "RPBE single point on a slab in our DFT code, with a search for lower electronic states, 2 runs (64 to 67 atoms): 18 to 21 s each on 16 vCPUs (AMD EPYC).", "searches for saddles and their ends with a learned potential, and not DFT (67 atoms): 5 s on one shared H100.", "rev-vdW-DF2 force constants of an adsorbate by finite differences in our DFT code (67 atoms): 134 s on 16 vCPUs (AMD EPYC)."]}